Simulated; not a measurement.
{"formula": "Cs2Mn2Cl7", "space_group": "Cmmm", "property": "magnetic ordering temperature, exchange couplings and magnons", "method": {"name": "r²SCAN linear response, with a classical Monte Carlo", "program": "The DFT code and UppASD 6.0.2"}, "notes": ["The spins are turned slightly, with all the electrons free to relax, and the energy is mapped on E = −Σ J e·e over pairs of unit vectors, so a positive J favours parallel spins.", "The response leaves out the U with which the crystal was relaxed.", "The Curie–Weiss temperature is much rougher than an ordering temperature, and can have the wrong sign where couplings compete.", "A coupling's neighbours are the number of such pairs that an atom of its first site has, on average.", "The remaining notes are on the crystal's structure and ground state.", "r²SCAN+U+rVV10 can choose the wrong magnetic order, or give one to a crystal that really has none."], "caution": "Some of these results are doubtful; see the notes after them.", "structure": {"cell": {"a": 9.172, "b": 15.201, "c": 4.755}, "sites": [["Cs", "4i", 0, 0.2998, 0], ["Mn", "4h", 0.2305, 0, 0.5], ["Cl", "2c", 0.5, 0, 0.5], ["Cl", "4g", 0.2025, 0, 0], ["Cl", "8q", 0.1989, 0.1503, 0.5]], "relaxed_in": "r²SCAN+U+rVV10 (U = 1.7 eV on Mn)", "starting_structure": "a calculated one from the Alexandria database"}, "values": {"neel_temperature_K": 183, "mean_field_temperature_K": 473, "curie_weiss_temperature_K": 224, "model_keeps_the_order": true, "magnon_bandwidth_meV": 96, "fastest_magnon_speed_km_per_s": 16, "slowest_magnon_speed_km_per_s": 4.9, "mean_spins_with_what_they_induce_μB": {"Mn": 4.47}, "chief_couplings": [{"pair": "Mn–Mn", "distance_Å": 4.23, "neighbours": 1, "spins": "opposed", "J_meV": -2.2}, {"pair": "Mn–Mn", "distance_Å": 4.75, "neighbours": 2, "spins": "parallel", "J_meV": 45.1}, {"pair": "Mn–Mn", "distance_Å": 4.94, "neighbours": 1, "spins": "opposed", "J_meV": -29.0}, {"pair": "Mn–Mn", "distance_Å": 7.61, "neighbours": 2, "spins": "parallel", "J_meV": 1.4}]}, "ground_state": {"method": "r²SCAN+U+rVV10", "program": "dft", "energy_above_hull_meV_per_atom": 103, "magnetic_order": "antiferromagnetic"}, "notes_on_the_results": {"notes": ["An oxide or a halide without a gap is often a false metal, whose couplings can be far from the real crystal's.", "In this calculation it is a metal.", "All of one atom's couplings add up to: Mn +122 meV. In such a sum each counts as positive where it favours this order. The model fades them out between 12 and 24 Å, and each sum is of the faded ones, though the chief couplings are given whole. In the model, parallel spins lie 32 meV per spin above this order, with the structure held.", "In the model this order is stable against every small turn, so no spiral, canting or other order lies lower.", "The magnons are from linear spin-wave theory without anisotropy. The higher magnons would be broadened by the electrons' spin flips.", "The response is on a k-mesh of 162 points, with a smearing of 0.1 eV.", "A metal's distant couplings converge slowly. In our test on 142 metals of up to 16 atoms, by the force theorem, a k-mesh 1.5 times as fine, with the couplings faded out by 36 Å, changed the mean-field temperature by a median 1%. It changed those stiffnesses and magnon speeds that we would give as values by a median 3%, and one in ten by over 14%, and it reversed the order's stability against small turns in 9 of the metals.", "The remaining notes are on the crystal's structure and ground state.", "Another structure of this formula, one from Alexandria in space group C2/m, lies 55 meV per atom below the crystal.", "The crystal comes out as a metal with its U, which suits insulators: a U favours moments, and an order of charges or orbitals that would open a gap can be missed."]}, "run_times": {"this_property": ["r²SCAN single point (22 atoms, 30 k-points, spin-polarised, light settings): 30 s on 16 vCPUs (Intel Xeon).", "r²SCAN single point with exchange couplings (22 atoms, 162 k-points, spin-polarised): 15 min on 16 vCPUs (Intel Xeon).", "UppASD, classical Heisenberg Monte Carlo temperature scan with the model's ground state and spin waves (4 spins and 668 couplings per cell, supercells of some thousands of spins): 2.4 min on 2 vCPUs (AMD EPYC).", "Together these used 4.3 vCPU-hours."]}}